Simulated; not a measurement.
{"formula": "ThPa2O6", "space_group": "P-3m1", "property": "magnetic ordering temperature, exchange couplings and magnons", "method": {"name": "r²SCAN linear response, with a classical Monte Carlo", "program": "The DFT code and UppASD 6.0.2", "known_error": "Our tests had too few crystals with such spins to give its error, but a weak ferromagnet's temperature can be over ten times too high."}, "notes": ["These values belong to the calculated collinear order, which may well not be the real one, and another order would have others.", "The spins are turned slightly, with all the electrons free to relax, and the energy is mapped on E = −Σ J e·e over pairs of unit vectors, so a positive J favours parallel spins.", "The response is on a k-mesh of 882 points, with 102 empty bands and a smearing of 0.1 eV.", "The Curie–Weiss temperature is much rougher than an ordering temperature, and can have the wrong sign where couplings compete.", "The remaining notes are on the crystal's structure and ground state.", "Few compounds of Pa have been made, so a missing competing phase is likelier than usual.", "A partly filled 5f shell has several states in r²SCAN, and a calculation can end in one that is up to 0.1 eV per atom above the lowest, with another gap and another ranking of the magnetic orders.", "r²SCAN can give a metal moments that are too large, or that the real one lacks, and can choose the wrong order."], "caution": "Some of these results are doubtful; see the notes after them.", "structure": {"cell": {"a": 3.894, "c": 9.544}, "sites": [["Th", "1a", 0, 0, 0], ["Pa", "2d", "1/3", "2/3", 0.336], ["O", "2c", 0, 0, 0.2564], ["O", "2d", "1/3", "2/3", 0.0883], ["O", "2d", "1/3", "2/3", 0.5804]], "relaxed_in": "r²SCAN", "starting_structure": "a calculated one from the Alexandria database"}, "values": {"curie_temperature_K": null}, "ground_state": {"method": "r²SCAN", "program": "dft", "energy_above_hull_meV_per_atom": 15, "magnetic_order": "ferromagnetic", "kind_of_order_is_decided_in_this_method": false}, "notes_on_the_results": {"notes": ["Because of the f moments of Pa, none of the figures below is given as a value.", "An oxide or a halide without a gap is often a false metal, whose couplings can be far from the real crystal's.", "In this calculation it is a metal. Its spins are Pa 1.00 μB, with what they induce around them. Spin–orbit coupling is left out, and the functional describes the f moments of Pa badly, so what follows may be far from the truth.", "The chief couplings in meV, each with the first atom's number of such neighbours: Pa–Pa +21.7 (3 at 3.85 Å), +20.9 (6 at 3.89 Å), −1.0 (3 at 5.48 Å), −2.1 (6 at 6.72 Å), −2.4 (6 at 6.74 Å), −0.29 (12 at 10.30 Å), −0.07 (12 at 10.30 Å).", "All of one atom's couplings add up to: Pa +157 meV. The model fades them out between 7 and 14 Å, and each sum is of the faded ones, though the chief couplings are given whole.", "In the model this order is stable against every small turn, so no spiral, canting or other order lies lower.", "In a classical Monte Carlo (UppASD) it orders at 307 K, against 607 K in mean field. In one direction its order has next to no stiffness, since its layers or chains are hardly coupled or since couplings cancel, and a lone layer or chain of such spins never quite orders. So the Monte Carlo's figure is only an estimate: the temperature at which the order spreads across the finite sample that was simulated, or across one of its layers. Whether and where the real crystal orders would depend on its anisotropy and on quantum fluctuations, which are left out. The Curie–Weiss temperature is +607 K.", "Magnons, by UppASD's linear spin-wave theory without anisotropy: their band is 476 meV wide, and the stiffness D of ħω = Dq² is 177 meV Å², the geometric mean of three principal values that run from 43 to 360. That is an exchange stiffness A of 1.1 pJ/m. The higher magnons would be broadened by the electrons' spin flips. The model holds these small moments at a fixed size, so its magnons may be far off.", "The remaining notes are on the crystal's structure and ground state.", "The ground state's moments on protactinium are the spins alone, without the orbital moments that spin–orbit coupling brings. The real moments on protactinium, and their order, may be quite different, or they may vanish.", "The magnetic order is undecided, since the lowest states are too close to rank with confidence.", "r²SCAN puts the filled 5f levels of protactinium too high and the empty ones too low, which can close a gap, and then makes its magnetic order unreliable. Such salts are usually insulators, so the real crystal may well have a gap.", "Spin–orbit coupling takes the ground state's density of states at the Fermi level from 0.26 to 0.61 per eV per atom. So large a change may come from a sharp peak, and is then unreliable."]}, "run_times": {"this_property": ["r²SCAN single point (9 atoms, 144 k-points, spin-polarised, light settings): 29 s on 4 vCPUs (Intel Xeon).", "r²SCAN single point with exchange couplings (9 atoms, 882 k-points, spin-polarised): 23 min on 16 vCPUs (Intel Xeon).", "UppASD, classical Heisenberg Monte Carlo temperature scan with the model's ground state and spin waves (2 spins and 170 couplings per cell, supercells of some thousands of spins): 28 s on 16 vCPUs (Intel Xeon).", "Together these used 6.2 vCPU-hours."]}}